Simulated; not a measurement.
{"formula": "LiCu2BP2O8(OH)2", "space_group": "C2/c", "property": "effective masses", "method": {"name": "r²SCAN without spin–orbit coupling or phonons, as the bare bands' conductivity masses, averaged over each edge's carriers at 300 K", "program": "The DFT code and BoltzTraP2 26.3.1"}, "notes": ["A carrier's mass is the harmonic mean over directions.", "The distance to the next band is the least at one k-point, among the states within 0.1 eV of the edge.", "A density-of-states mass is that of one band with both spins which would hold as many carriers.", "The moments are held in their order, which a real crystal may have lost at 300 K. Another order, even of nearly the same energy, can halve or double a heavy mass.", "Coordinates of k are in the reciprocal axes of the conventional cell.", "The remaining notes are on the crystal's structure and ground state.", "A real form can lie above another if it is made at high pressure or temperature. DFT can also misrank two forms, as r²SCAN puts rutile above anatase, and hcp Co above bcc.", "r²SCAN can choose the wrong magnetic order, or give one to a crystal that really has none."], "caution": "Some of these results are doubtful; see the notes after them.", "structure": {"cell": {"a": 15.19, "b": 4.764, "c": 9.623, "beta": 91.19}, "sites": [["Li", "4c", 0.25, 0.25, 0], ["Cu", "8f", 0.149, 0.2069, 0.7303], ["H", "8f", 0.0719, 0.1419, 0.0798], ["B", "4e", 0, 0.2217, 0.25], ["P", "8f", 0.1433, 0.3212, 0.4127], ["O", "8f", 0.0527, 0.4027, 0.3426], ["O", "8f", 0.0543, 0.0404, 0.1621], ["O", "8f", 0.1464, 0.4303, 0.5618], ["O", "8f", 0.156, 0.0021, 0.4066], ["O", "8f", 0.2136, 0.4866, 0.3321]], "relaxed_in": "r²SCAN", "starting_structure": "a measured one from the Crystallography Open Database"}, "values": {"electron_mass_mₑ": 9.2, "electron_masses_by_direction_mₑ": {"along c": 3.9, "along b": 26, "along a": 34}, "electron_density_of_states_mass_mₑ": 8.3, "effective_density_of_conduction_states_at_300_K_per_cm3": 6e+20, "conduction_bottom_at": "zone-boundary point k = (1, 0, 0)", "distance_to_the_next_conduction_band_of_its_spin_eV": 0.0, "distance_to_the_conduction_bottom_of_the_other_spin_eV": 3.45, "hole_mass_mₑ": 5.6, "hole_masses_by_direction_mₑ": {"at 5° from [10−1]": 3.7, "at 27° from the normal to the ab plane": 7.0, "along b": 8.2}, "hole_density_of_states_mass_mₑ": 3.6, "effective_density_of_valence_states_at_300_K_per_cm3": 1.7e+20, "valence_top_at": "Γ", "distance_to_the_next_valence_band_of_its_spin_eV": 0.0, "distance_to_the_valence_top_of_the_other_spin_eV": 0.29}, "ground_state": {"method": "r²SCAN", "program": "dft", "energy_above_hull_meV_per_atom": 8, "magnetic_order": "ferromagnetic"}, "notes_on_the_results": {"notes": ["HSE06 puts the conduction bottom at zone-boundary point k = (0.5, 0.5, 0), so the electrons' masses may differ from these.", "HSE06 puts the valence top at zone-boundary point k = (0.5, 0.5, 0), so the holes' masses may differ from these.", "The gap of these bands, 1.47 eV, is well under HSE06's, 4.20, but HSE06 can overstate the gaps of such compounds, so either may be the nearer.", "The remaining notes are on the crystal's structure and ground state.", "The crystal lies 8 meV per atom above another structure of this formula, a measured one (COD 7021321) in space group P2_12_12_1.", "Without a U, the gap in r²SCAN of a compound with moments on an open d shell can be several times too narrow."], "on_the_method": {"known_error": "We have no test on magnets or on bands as narrow as its electrons' and holes', whose masses depend strongly on the functional, and whose real carriers often hop as small polarons."}}, "run_times": {"this_property": ["r²SCAN single point with band energies, 5 runs (36 atoms, 128 k-points, spin-polarised): from 36 s (bands at 43 k-points) to 88 s (bands at 320 k-points) on 16 vCPUs (AMD EPYC), summing to 5.7 min.", "BoltzTraP2, band interpolation and Boltzmann transport (36 atoms, 11 bands, 509 irreducible k-points): 9 s on 4 vCPUs (AMD EPYC).", "Together these used 91 vCPU-minutes."]}}